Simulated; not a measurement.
{"formula": "CsInBiH", "space_group": "P3m1", "property": "effective masses", "method": {"name": "r²SCAN+rVV10 without spin–orbit coupling or phonons, as the bare bands' conductivity masses, averaged over each edge's carriers at 300 K", "program": "The DFT code and BoltzTraP2 26.3.1", "known_error": "In our tests on two lead chalcogenides, of whose gaps spin–orbit coupling takes much, masses without it were about four times the measured ones or more."}, "notes": ["A carrier's mass is the harmonic mean over directions.", "The distance to the next band is the least at one k-point, among the states within 0.1 eV of the edge.", "Spin–orbit coupling splits a degenerate valence top, and can make the holes' density-of-states mass lighter.", "The remaining notes are on the crystal's structure and ground state.", "Without spin–orbit coupling, the gap in r²SCAN+rVV10 of a compound of Pb, Bi or Po can be far wider than the real one, as it is in PbTe and Bi₂Te₃.", "With spin–orbit coupling a gap in r²SCAN+rVV10 is usually too narrow, so it needn't be nearer the real one than the gap without."], "caution": "Some of these results are doubtful; see the notes after them.", "values": {"electron_mass_mₑ": 0.045, "electron_masses_by_direction_mₑ": {"in the ab plane": 0.031, "along c": 0.61}, "electron_density_of_states_mass_mₑ": 0.073, "effective_density_of_conduction_states_at_300_K_per_cm3": 4.9e+17, "conduction_bottom_at": "A", "distance_to_the_next_conduction_band_eV": 2.81, "hole_mass_mₑ": 0.41, "hole_masses_by_direction_mₑ": {"in the ab plane": 0.28, "along c": 7.4}, "hole_density_of_states_mass_mₑ": 1.1, "effective_density_of_valence_states_at_300_K_per_cm3": 3e+19, "valence_top_at": "A", "distance_to_the_next_valence_band_eV": 0.0}, "structure": {"cell": {"a": 4.784, "c": 6.573}, "sites": [["Cs", "1a", 0, 0, 0], ["In", "1b", "1/3", "2/3", 0.4204], ["Bi", "1c", "2/3", "1/3", 0.5739], ["H", "1b", "1/3", "2/3", 0.1432]], "relaxed_in": "r²SCAN+rVV10", "starting_structure": "a calculated one from the Alexandria database"}, "ground_state": {"method": "r²SCAN+rVV10", "program": "dft", "energy_above_hull_meV_per_atom": 0, "magnetic_order": "none"}, "notes_on_the_results": {"notes": ["Spin–orbit coupling, which is left out, takes much of HSE06's gap, so the real masses may be far from these, and even several times lighter.", "Two bands meet at the valence top, to within 5 meV.", "With spin–orbit coupling HSE06 leaves little or no gap, so the real crystal may be a semimetal without these band edges."]}, "run_times": {"this_property": ["r²SCAN+rVV10 single point with band energies, 4 runs (4 atoms, 240 k-points): from 11 s (bands at 80 k-points) to 24 s (bands at 184 k-points) on 4 vCPUs (Intel Xeon), summing to 63 s.", "r²SCAN+rVV10 single point with band energies, 2 runs (4 atoms, 240 k-points, bands at 320 k-points): 4 s each on 16 vCPUs (AMD EPYC).", "BoltzTraP2, band interpolation and Boltzmann transport (4 atoms, 3 bands, 434 irreducible k-points): 40 s on 4 vCPUs (AMD EPYC).", "Together these used 9.0 vCPU-minutes."]}}